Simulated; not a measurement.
{"formula": "La2WO6", "space_group": "P2/c", "property": "effective masses", "method": {"name": "r²SCAN without spin–orbit coupling or phonons, as the bare bands' conductivity masses, averaged over each edge's carriers at 300 K", "program": "The DFT code and BoltzTraP2 26.3.1"}, "notes": ["A carrier's mass is the harmonic mean over directions.", "The distance to the next band is the least at one k-point, among the states within 0.1 eV of the edge.", "Spin–orbit coupling on its heavy atoms can change the masses markedly.", "Coordinates of k are in the reciprocal axes of the conventional cell.", "The remaining notes are on the crystal's structure and ground state.", "In a wide-gap oxide of Ti, V, Nb, Ta, Mo or W, the gap in r²SCAN is typically 0 to 15% below the measured edge of absorption, by our tests."], "caution": "Some of these results are doubtful; see the notes after them.", "structure": {"cell": {"a": 7.903, "b": 5.603, "c": 11.913, "beta": 102.71}, "sites": [["La", "2e", 0, 0.184, 0.25], ["La", "2f", 0.5, 0.2341, 0.25], ["La", "4g", 0.3037, 0.2946, 0.9248], ["W", "4g", 0.2219, 0.2531, 0.6125], ["O", "4g", -0.0019, 0.1392, 0.8912], ["O", "4g", 0.1441, 0.3511, 0.4614], ["O", "4g", 0.2068, 0.5008, 0.2227], ["O", "4g", 0.2764, 0.0419, 0.7631], ["O", "4g", 0.3613, -0.0094, 0.072], ["O", "4g", 0.4322, 0.468, 0.6035]], "relaxed_in": "r²SCAN", "starting_structure": "a calculated one from the Materials Project"}, "values": {"electron_mass_mₑ": 4.8, "electron_masses_by_direction_mₑ": {"at 8° from [10−1]": 3.4, "along b": 4.2, "at 21° from the normal to the bc plane": 11}, "electron_density_of_states_mass_mₑ": 8.3, "effective_density_of_conduction_states_at_300_K_per_cm3": 6e+20, "conduction_bottom_at": "near k = (0.4, 0, −0.6)", "distance_to_the_next_conduction_band_eV": 0.0, "hole_mass_mₑ": 5.2, "hole_masses_by_direction_mₑ": {"along b": 2.9, "at 22° from a": 7.1, "at 2° from [101]": 12}, "hole_density_of_states_mass_mₑ": 6.5, "effective_density_of_valence_states_at_300_K_per_cm3": 4.2e+20, "valence_top_at": "Γ", "distance_to_the_next_valence_band_eV": 0.0}, "ground_state": {"method": "r²SCAN", "program": "dft", "energy_above_hull_meV_per_atom": 19, "magnetic_order": "none"}, "notes_on_the_results": {"notes": ["With spin–orbit coupling the valence top is at a point near k = (0, 0, 0.17), so the holes' masses may differ from these.", "The remaining notes are on the crystal's structure and ground state.", "The crystal lies 19 meV per atom above another structure of this formula, one from the Materials Project in space group P2_12_12_1."], "on_the_method": {"known_error": "We have no test on bands as narrow as its electrons' and holes', whose masses depend strongly on the functional, and whose real carriers often hop as small polarons."}}, "run_times": {"this_property": ["r²SCAN single point with band energies, 5 runs (36 atoms, 18 k-points): from 20 s (bands at 39 k-points) to 2.3 min (bands at 320 k-points) on 16 vCPUs (AMD EPYC), summing to 7.5 min.", "r²SCAN single point with band energies (36 atoms, 18 k-points, bands at 2 k-points): 32 s on 4 vCPUs (AMD EPYC).", "BoltzTraP2, band interpolation and Boltzmann transport (36 atoms, 18 bands, 438 irreducible k-points): 6 s on 4 vCPUs (AMD EPYC).", "Together these used 2.0 vCPU-hours."]}}